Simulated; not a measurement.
{"material": "amorphous SiO₂/largely crystalline HfO₂ with an oxide layer of 75% Dy and 25% Na", "family": "dipole layers between amorphous silica and largely crystalline hafnia", "design": {"dopant": "Na", "codopant": "Dy", "share": 75}, "added_cations_1e14_per_cm2": {"Dy": 5.44, "Na": 1.81}, "method": "Learned potentials made this structure. NEP89 quenched the two films, and PET-MAD relaxed them, and then, with every mass set to 25 u, melted the middle of the stack at 5000 K, held it at 3200 K for 4.5 ps, cooled it to 1400 K in 9 ps and then to 100 K, and relaxed it. r²SCAN in our DFT code at 500 eV (PAW, Γ point, dipole correction) then relaxed it for up to 12 steps, towards 0.12 eV/Å. Atoms tagged 0 stayed where the potentials put them, and those tagged 2 moved as one body. The undoped stacks' and crystalline oxides' values were calculated beforehand in our DFT code, with the same PAW files. A threshold shift is the vacuum step of a blank, which is the same stack with a layer of HfO₂, less this stack's. The learned potential is poor for open 4f shells, so it melted Y in place of Dy, and only the DFT relaxation tells the two apart. There Dy is trivalent, with its 4f electrons held in the core, so their levels are left out of the gap.", "check_against_measurements": "This method missed its check: for six elements, differences between mean shifts were 0.32 V off, where 0.25 was allowed and predicting no change gives 0.44. That supports a large change's direction, and not its size. The other quantities are unchecked. Measured with Dy alone, in other stacks: about −0.25 V from a 1 nm cap, of which an unknown share reached the interface (Van Elshocht et al., Journal of Vacuum Science and Technology B 27, 209, 2009). No measured shift was compared for Na.", "limits": "There is no silicon channel, gate metal or fixed charge, and the layer was put at the interface by hand. The potentials have no explicit long-range electrostatics. PET-MAD's energies favour large dipoles more than r²SCAN's do, so it probably exaggerates differences between layers. The slab's free faces can set its gap. The melt's height is fixed by an assumed volume for each oxide, which the added thickness mostly repeats.", "note": "This is one small glass. Its step scatters from glass to glass by 0.6 to 1.2 V, depending on the layer, so only the mean of many is a prediction. A state's shares are as our DFT code divides it among the atoms, and another division would give other shares.", "caution": "Some of these results are doubtful; see the notes after them.", "zero_of_the_shifts": "The blank only adds HfO₂ to HfO₂, which should shift nothing, yet its vacuum step lies 0.26 ± 0.05 V from that of the stack with no layer, for an unknown cause. So the zero of these shifts is unsure by about that much, and those from the blank were mostly more negative than the measured ones.", "threshold_shift_of_all_cells_V": {"mean": -0.84, "standard_error": 0.089, "cells": 127, "mean_from_the_stack_with_no_layer": -0.579}, "r2SCAN": {"vacuum_step_hafnia_less_silica_eV": 0.79, "slab_gap_eV": 3.393, "highest_filled_state_shares": {"Si": 0.0, "O": 0.96, "Hf": 0.04, "Dy": 0.0, "Na": 0.0}, "lowest_empty_state_shares": {"Si": 0.3, "O": 0.67, "Hf": 0.01, "Dy": 0.0, "Na": 0.02}, "threshold_shift_V": -2.038, "largest_force_left_eV_per_angstrom": 0.118, "dopants": {"Dy": {"effective_coordination_number": 5.33, "oxygen_bond_angstrom": 2.292, "share_of_its_oxygens_on_Si": 0.15, "share_of_its_oxygens_on_Hf": 0.89}, "Na": {"effective_coordination_number": 4.54, "oxygen_bond_angstrom": 2.37, "share_of_its_oxygens_on_Si": 0.8, "share_of_its_oxygens_on_Hf": 0.4}}, "Si_O_Si_bridges": 44, "oxygens_on_one_Si": 8, "O_O_bonds": 0}, "structure_from_the_learned_potentials": {"cell_angstrom": [10.5, 10.5, 29.0], "elements": "Si O O O O O O Si O Si O O Si O Si Si O O O O O O O Si O Si Si Si O Si O O Si O Si O O O Si Si O O O O O O Si Si O O O O O O Si Si O O O O O Si Si O O O O Si O Si O Si Hf O O Hf O O Hf Hf Hf O O Hf O O Hf O O O O O O Hf Hf O O Hf O O O O O O O O Hf O O Hf O O Hf Hf O O Hf O O O O O O Hf O Hf O O O Hf O O O Hf Hf Hf Hf O O O O O Hf Hf Dy Dy O O O Na O Dy O O O O Na Dy O Dy O Dy", "tags": "111010101010111010011001010101100011111010010110000111001101001101000001211112221112221121212212111211121112221221221211222121111212212121212222111111111111111111", "positions_angstrom": [[7.202, 4.264, 12.153], [2.961, 10.034, 11.267], [2.395, 7.959, 15.684], [4.388, 4.452, 6.174], [1.836, 7.455, 11.694], [7.135, 4.186, 6.106], [1.862, 1.957, 11.837], [8.097, 5.47, 6.482], [6.774, 2.91, 12.859], [2.338, 1.19, 5.918], [6.509, 1.214, 9.931], [5.652, 2.505, 7.551], [5.884, 7.625, 9.676], [7.159, 6.65, 9.88], [8.802, 8.25, 14.084], [0.326, 8.301, 8.543], [8.536, 10.372, 10.888], [5.387, 7.601, 8.151], [7.51, 8.94, 7.085], [6.298, 10.276, 12.263], [1.109, 5.613, 13.599], [2.685, 3.723, 7.886], [7.8, 0.941, 7.675], [1.114, 3.247, 11.161], [9.202, 10.196, 5.529], [6.899, 10.38, 10.801], [0.176, 9.542, 5.861], [2.048, 5.95, 12.292], [9.549, 5.746, 5.781], [3.232, 1.192, 11.308], [8.92, 8.203, 12.397], [5.148, 8.707, 5.889], [6.307, 1.23, 8.323], [0.181, 9.492, 7.475], [1.839, 8.909, 10.96], [3.58, 5.994, 12.809], [9.638, 8.262, 9.683], [4.725, 7.153, 10.703], [7.336, 5.184, 9.232], [5.132, 10.328, 6.146], [8.492, 6.861, 14.784], [1.743, 5.409, 5.946], [5.978, 4.854, 8.387], [1.874, 4.706, 11.244], [0.517, 6.892, 7.753], [3.333, 1.735, 9.724], [4.956, 6.578, 12.212], [0.481, 6.482, 6.179], [0.49, 7.967, 5.393], [2.345, 2.781, 5.46], [3.814, 0.568, 5.6], [6.408, 9.104, 9.989], [1.697, 8.616, 9.375], [10.233, 3.336, 11.939], [2.765, 4.144, 6.316], [6.256, 7.944, 6.821], [7.567, 4.146, 10.475], [7.421, 9.169, 14.33], [8.501, 5.274, 8.057], [4.34, 1.595, 12.326], [6.557, 0.323, 5.483], [7.849, 10.387, 6.414], [5.983, 9.303, 13.516], [0.443, 9.625, 11.472], [1.267, 0.123, 5.288], [0.96, 2.781, 9.57], [5.297, 0.058, 7.771], [2.272, 2.344, 8.631], [1.971, 1.234, 7.501], [5.749, 4.013, 6.997], [7.004, 6.656, 6.202], [9.467, 9.028, 11.123], [10.034, 2.256, 23.276], [4.794, 9.751, 17.696], [7.262, 4.086, 20.053], [1.327, 5.629, 19.479], [5.822, 3.873, 15.931], [3.636, 4.005, 23.703], [2.194, 7.504, 22.181], [4.785, 5.753, 23.269], [4.236, 4.039, 17.004], [7.718, 5.853, 17.623], [0.087, 0.793, 16.747], [10.033, 5.755, 23.285], [6.034, 5.754, 21.684], [6.076, 0.503, 23.651], [1.0, 9.222, 19.591], [10.272, 4.575, 18.738], [8.885, 7.506, 23.712], [6.702, 1.129, 15.734], [8.888, 0.512, 23.711], [7.265, 0.446, 20.049], [8.886, 4.004, 23.707], [4.783, 9.251, 23.275], [8.416, 9.338, 19.295], [0.784, 9.249, 21.7], [3.884, 5.672, 15.8], [9.966, 4.138, 13.923], [0.163, 6.773, 16.527], [0.828, 4.007, 23.65], [7.319, 7.641, 19.974], [5.996, 5.372, 12.277], [8.672, 4.131, 15.58], [3.312, 9.252, 21.887], [9.977, 8.048, 19.116], [7.92, 9.739, 17.441], [6.243, 9.719, 16.364], [8.564, 2.256, 21.887], [0.828, 0.505, 23.65], [7.45, 7.506, 22.178], [8.43, 2.385, 18.249], [3.636, 7.503, 23.702], [10.035, 9.255, 23.287], [6.667, 5.869, 19.36], [8.563, 9.258, 21.9], [3.308, 5.754, 21.886], [9.546, 5.27, 17.031], [0.791, 2.254, 21.694], [5.06, 2.466, 18.413], [9.978, 0.13, 19.575], [0.782, 5.758, 21.698], [3.315, 2.252, 21.893], [6.077, 4.01, 23.65], [6.818, 2.256, 19.372], [3.637, 0.501, 23.706], [1.022, 9.474, 16.03], [2.343, 5.692, 17.734], [2.082, 0.536, 20.058], [2.03, 3.95, 20.089], [7.451, 0.506, 22.183], [2.102, 7.49, 20.021], [8.562, 5.757, 21.897], [6.076, 7.5, 23.646], [1.861, 6.014, 15.678], [7.448, 4.007, 22.178], [1.453, 2.13, 15.86], [4.783, 2.254, 23.282], [2.013, 2.308, 17.804], [6.037, 2.26, 21.699], [2.036, 9.454, 17.855], [0.827, 7.506, 23.659], [6.037, 9.25, 21.693], [2.198, 4.003, 22.177], [2.2, 0.502, 22.179], [5.27, 2.049, 14.269], [3.481, 0.821, 18.472], [3.428, 2.744, 15.598], [10.058, 9.106, 14.635], [8.443, 4.922, 12.92], [8.982, 2.244, 10.226], [10.276, 2.246, 14.498], [3.904, 7.597, 17.368], [5.794, 7.735, 16.253], [5.008, 5.706, 18.348], [5.52, 7.803, 13.11], [0.75, 4.225, 15.808], [0.545, 0.574, 13.198], [6.665, 5.87, 15.555], [1.978, 0.347, 15.042], [8.654, 1.789, 16.202], [5.052, 10.07, 14.546], [0.387, 2.218, 19.401]]}, "structure_after_r2SCAN": {"cell_angstrom": [10.5, 10.5, 29.0], "elements": "Si O O O O O O Si O Si O O Si O Si Si O O O O O O O Si O Si Si Si O Si O O Si O Si O O O Si Si O O O O O O Si Si O O O O O O Si Si O O O O O Si Si O O O O Si O Si O Si Hf O O Hf O O Hf Hf Hf O O Hf O O Hf O O O O O O Hf Hf O O Hf O O O O O O O O Hf O O Hf O O Hf Hf O O Hf O O O O O O Hf O Hf O O O Hf O O O Hf Hf Hf Hf O O O O O Hf Hf Dy Dy O O O Na O Dy O O O O Na Dy O Dy O Dy", "tags": "111010101010111010011001010101100011111010010110000111001101001101000001211112221112221121212212111211121112221221221211222121111212212121212222111111111111111111", "positions_angstrom": [[7.174, 4.237, 12.075], [2.962, 10.198, 11.209], [2.762, 8.151, 15.328], [4.388, 4.452, 6.174], [1.888, 7.62, 11.554], [7.135, 4.186, 6.106], [1.919, 2.186, 11.801], [8.097, 5.47, 6.482], [6.955, 2.795, 12.684], [2.338, 1.19, 5.918], [6.494, 1.218, 9.929], [5.652, 2.505, 7.551], [5.935, 7.665, 9.661], [7.172, 6.649, 9.869], [9.111, 8.271, 13.923], [0.326, 8.301, 8.543], [8.537, 10.406, 10.898], [5.387, 7.601, 8.151], [7.51, 8.94, 7.085], [6.248, 10.062, 12.153], [1.104, 5.841, 13.356], [2.685, 3.723, 7.886], [7.8, 0.941, 7.675], [1.146, 3.428, 11.05], [9.202, 10.196, 5.529], [6.906, 10.361, 10.752], [0.176, 9.542, 5.861], [2.078, 6.11, 12.097], [9.549, 5.746, 5.781], [3.266, 1.343, 11.301], [9.074, 8.131, 12.253], [5.148, 8.707, 5.889], [6.307, 1.23, 8.323], [0.181, 9.492, 7.475], [1.872, 9.073, 10.854], [3.56, 6.147, 12.752], [9.632, 8.28, 9.636], [4.814, 7.3, 10.762], [7.343, 5.188, 9.22], [5.132, 10.328, 6.146], [8.995, 6.859, 14.664], [1.743, 5.409, 5.946], [5.978, 4.854, 8.387], [1.958, 4.868, 11.037], [0.517, 6.892, 7.753], [3.374, 1.812, 9.698], [5.019, 6.548, 12.202], [0.481, 6.482, 6.179], [0.49, 7.967, 5.393], [2.345, 2.781, 5.46], [3.814, 0.568, 5.6], [6.546, 9.132, 9.811], [1.724, 8.704, 9.285], [10.251, 3.643, 11.772], [2.765, 4.144, 6.316], [6.256, 7.944, 6.821], [7.615, 4.145, 10.426], [7.681, 9.112, 14.177], [8.501, 5.274, 8.057], [4.423, 1.689, 12.275], [6.557, 0.323, 5.483], [7.849, 10.387, 6.414], [6.168, 9.172, 13.5], [0.456, 9.78, 11.313], [1.267, 0.123, 5.288], [0.955, 2.807, 9.521], [5.297, 0.058, 7.771], [2.272, 2.344, 8.631], [1.971, 1.234, 7.501], [5.749, 4.013, 6.997], [7.004, 6.656, 6.202], [9.511, 9.086, 11.048], [10.557, 2.584, 22.89], [5.127, 9.965, 17.553], [7.686, 4.395, 19.681], [1.691, 5.96, 19.12], [6.054, 4.036, 15.622], [4.159, 4.333, 23.316], [2.716, 7.832, 21.794], [5.307, 6.081, 22.882], [4.532, 4.344, 16.818], [8.036, 6.125, 17.331], [0.296, 0.884, 16.254], [10.555, 6.083, 22.898], [6.557, 6.082, 21.298], [6.599, 0.831, 23.264], [1.467, 9.547, 19.223], [10.586, 4.916, 18.47], [9.407, 7.834, 23.325], [6.919, 1.24, 15.568], [9.41, 0.84, 23.324], [7.733, 0.759, 19.696], [9.408, 4.332, 23.32], [5.306, 9.579, 22.888], [8.88, 9.615, 19.017], [1.306, 9.577, 21.313], [4.246, 5.874, 15.457], [10.005, 4.43, 13.769], [0.634, 7.042, 16.364], [1.35, 4.335, 23.263], [7.789, 7.918, 19.624], [5.817, 5.171, 12.074], [8.868, 4.314, 15.468], [3.834, 9.58, 21.5], [10.444, 8.323, 18.87], [8.343, 9.919, 17.162], [6.582, 9.84, 16.263], [9.086, 2.584, 21.501], [1.35, 0.833, 23.263], [7.972, 7.834, 21.791], [8.79, 2.629, 17.994], [4.159, 7.831, 23.315], [10.558, 9.583, 22.9], [7.017, 6.169, 19.068], [9.085, 9.586, 21.514], [3.831, 6.082, 21.499], [9.87, 5.59, 16.752], [1.313, 2.582, 21.307], [5.363, 2.77, 18.149], [10.44, 0.432, 19.216], [1.305, 6.086, 21.311], [3.838, 2.58, 21.506], [6.6, 4.338, 23.263], [7.142, 2.554, 19.098], [4.159, 0.83, 23.319], [1.371, 9.673, 15.642], [2.761, 5.82, 17.363], [2.596, 0.808, 19.683], [2.462, 4.311, 19.699], [7.973, 0.834, 21.796], [2.635, 7.796, 19.545], [9.084, 6.085, 21.51], [6.599, 7.828, 23.259], [2.222, 6.221, 15.36], [7.97, 4.335, 21.791], [1.621, 2.343, 15.554], [5.306, 2.582, 22.895], [2.003, 2.482, 17.505], [6.56, 2.588, 21.312], [2.4, 9.762, 17.417], [1.349, 7.834, 23.272], [6.56, 9.578, 21.306], [2.721, 4.331, 21.79], [2.722, 0.83, 21.792], [5.43, 2.11, 14.213], [3.764, 1.156, 17.962], [3.694, 2.81, 15.599], [10.356, 9.209, 14.299], [8.244, 5.069, 12.929], [8.926, 2.26, 10.445], [10.406, 2.534, 14.233], [4.169, 7.847, 17.152], [6.118, 7.879, 16.128], [5.339, 5.943, 18.078], [5.799, 7.592, 13.183], [0.979, 4.481, 15.508], [0.514, 0.744, 13.048], [6.947, 5.999, 15.31], [2.243, 0.599, 14.641], [8.877, 1.99, 15.97], [5.293, 10.025, 14.504], [0.614, 2.577, 19.157]]}, "notes_on_the_results": {"known_limit": "Where our DFT code holds a lanthanide's 4f shell in the core, it uses pslibrary's PAW files with an added f projector. That projector was set by agreement with VASP, so a repeat in VASP isn't wholly independent. "}, "run_times": ["melt and quench of 2 cells with the learned potential PET-MAD, 64 runs (162 atoms): 2,286 to 7,151 s each on 4 vCPUs (AMD EPYC, Intel Xeon).", "r²SCAN relaxation in our DFT code, 127 runs (162 atoms): 120 to 1,140 s each on 16 vCPUs (AMD EPYC, Intel Xeon).", "HSE06 single point in our DFT code, 4 runs (162 atoms): 818 to 1,476 s each on 16 vCPUs (Intel Xeon)."]}